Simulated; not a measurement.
{"formula": "Ba3SrS4", "space_group": "P4/mmm", "property": "spin–orbit splittings at the band edges", "method": {"name": "r²SCAN with spin–orbit coupling", "program": "dft", "known_error": "In our tests on 11 semiconductors with no atom heavier than tellurium, r²SCAN's split-off energies were typically 5% under the measured ones (in Carrier and Wei, arXiv:cond-mat/0403409), while its gaps are usually too narrow, and its spin splittings have had only one test against measurement (Sakano et al., arXiv:1205.3005)."}, "notes": ["The bands, and so the gap, were made self-consistent with spin–orbit coupling, with no atom moved.", "The crystal has an inversion, which with time reversal keeps every level twofold, so no band's spins are split.", "The remaining notes are on the crystal's structure and ground state.", "The gap in r²SCAN+rVV10 is typically 20 to 30% too narrow, by our tests."], "caution": "Some of these results are doubtful; see the notes after them.", "values": {"r²SCAN_gap_without_the_coupling_eV": 2.56, "r²SCAN_gap_with_the_coupling_eV": 2.51, "valence_top_at": "Γ", "conduction_bottom_at": "Γ", "valence_spin_splitting_meV": 0, "valence_spin_splitting_coefficient_α_eV_Å": 0, "conduction_spin_splitting_meV": 0, "conduction_spin_splitting_coefficient_α_eV_Å": 0}, "structure": {"cell": {"a": 4.464, "c": 12.599}, "sites": [["Ba", "1a", 0, 0, 0], ["Ba", "2h", 0.5, 0.5, 0.254], ["Sr", "1b", 0, 0, 0.5], ["S", "1c", 0.5, 0.5, 0], ["S", "1d", 0.5, 0.5, 0.5], ["S", "2g", 0, 0, 0.2575]], "relaxed_in": "r²SCAN+rVV10", "starting_structure": "a calculated one from the Open Quantum Materials Database"}, "ground_state": {"method": "r²SCAN+rVV10", "program": "dft", "energy_above_hull_meV_per_atom": 20, "magnetic_order": "none"}, "notes_on_the_results": {"notes": ["Without the coupling, the valence edge at Γ has three levels within 6.3 meV. With it, the second pair of levels there lies 10 meV lower than the first, and the third 114 meV lower. The closest fit to one threefold level has a split-off energy of 109 meV. That doesn't count as a value, since without the coupling another level lies only 121 meV beyond them, and may be among those pairs.", "Without the coupling, the conduction edge isn't a threefold level that lies clear of the other bands, so it gets no split-off energy."]}, "run_times": {"this_property": ["r²SCAN single point, 2 runs (8 atoms): 6 s (36 k-points) and 11 s (144 k-points) on 4 vCPUs (AMD EPYC).", "r²SCAN single point with band energies, 3 runs (8 atoms, 36 k-points): from 10 s (bands at 21 k-points) to 12 s (bands at 42 k-points) on 4 vCPUs (AMD EPYC), summing to 32 s.", "r²SCAN+SOC single point with band energies (8 atoms, 36 k-points, with a search for the band edges over many further k-points): 9 s on 16 vCPUs (AMD EPYC).", "Together these used 5.7 vCPU-minutes."]}}